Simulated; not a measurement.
{"formula": "ZrS3", "space_group": "Cmcm", "property": "band gap", "method": {"name": "HSE06, without phonons or spin–orbit coupling, but for the values that name the coupling", "program": "dft", "known_error": "In our tests on 150 semiconductors to which it gave 1 to 4 eV, HSE06 missed the measured gap by 0.3 eV on average, and was up to about 1 eV too narrow in ionic ones."}, "notes": ["Coordinates of k are in the reciprocal axes of the conventional cell."], "caution": "The crystal's structure or ground state is in some doubt; see the notes after the results.", "structure": {"cell": {"a": 5.144, "b": 18.237, "c": 3.637}, "sites": [["Zr", "4c", 0, 0.1742, 0.25], ["S", "4c", 0, 0.7233, 0.25], ["S", "8g", 0.2015, 0.9118, 0.25]], "relaxed_in": "r²SCAN+rVV10", "starting_structure": "a calculated one from the Alexandria database"}, "values": {"band_gap_eV": 1.82, "gap_type": "direct", "valence_top_at": "zone-boundary point k = (0, 1, 0)", "conduction_bottom_at": "zone-boundary point k = (0, 1, 0)", "least_direct_gap_eV": 1.82, "band_gap_with_spin_orbit_eV": 1.82}, "measured": ["Measured on ZrS3 (monoclinic, P21/m): optical gap 2.17 eV (single crystal, optical transmission).", "Measured on ZrS3 (ZrSe3 type, P21/m): optical gap 2.08 eV (single crystal, indirect exciton gap, E perpendicular to b, optical absorption).", "Measured on ZrS3 (ZrSe3 type, P21/m): smallest direct gap 2.57 eV (single crystal, E perpendicular to b, optical absorption)."], "ground_state": {"method": "r²SCAN+rVV10", "program": "dft", "energy_above_hull_meV_per_atom": 7, "band_gap_eV": 1.26, "magnetic_order": "none"}, "notes_on_the_results": {"notes": ["Spin–orbit coupling doesn't change the gap in r²SCAN on this structure, and so is taken not to change HSE06's.", "The remaining notes are on the crystal's structure and ground state.", "The crystal lies 7 meV per atom above another structure of this formula, one from the Materials Project in space group P2_1/m."]}, "run_times": {"this_property": ["HSE06 single point with band energies (8 atoms, 96 k-points, bands at 1 k-point): 18 s on 16 vCPUs (AMD EPYC).", "r²SCAN single point, 2 runs (8 atoms): 4 s (60 k-points) and 17 s (200 k-points) on 4 vCPUs.", "r²SCAN single point with band energies, 2 runs (8 atoms, 60 k-points): 6 s (bands at 4 k-points) and 22 s (bands at 83 k-points) on 4 vCPUs.", "r²SCAN+SOC single point with band energies (8 atoms, 60 k-points, with a search for the band edges over many further k-points): 7 s on 16 vCPUs (AMD EPYC).", "Together these used 9.9 vCPU-minutes.", "Of these, the runs added for a study of the band edges with spin–orbit coupling (methods run: r²SCAN, r²SCAN+SOC) used 5.1 vCPU-minutes.", "A calculation may also rest on runs that weren't added for it."]}}